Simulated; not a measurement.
{"formula": "Cd3BeSe4", "space_group": "P-43m", "property": "point defect", "of": {"defect": "Er on Cd's site"}, "method": {"name": "HSE06 supercell at one k-point, with the atoms held where r²SCAN+rVV10 left them after a search in PBEsol, and corrected for its size, with the 4f electrons of Er held in the core, as many as Er³⁺ has", "program": "VASP 6.6.1, with our DFT code for the band gap and the permittivities, and pydefect 0.10.1 for the correction", "known_error": "This sort of defect wasn't checked systematically, but donors' levels deeper than 0.1 eV were 0.3 eV from measured ones on average, and anion vacancies' 0.5 eV; any level at which the 4f shell of Er gains or loses an electron is missing, and so is any charge that needs one."}, "notes": ["Charges from +1 to −1 were calculated, in a supercell of 48 atoms whose images lie 10.1 Å apart. There, at one mean-value k-point, away from Γ, VASP relaxed eleven defect structures with PBEsol, and then, with r²SCAN+rVV10, the best at each charge that the defect held. A relaxation stops, often at its first step in the second functional, once it is predicted to gain under 4 meV more in the first or 8 meV in the second, and that gain is counted. One that runs out of steps may have up to 50 meV left. The size correction (after Kumagai and Oba) uses a static permittivity of 9.6.", "The 4f electrons of Er are held in the core, so any band edge, level or trapping that they would bring is left out.", "Only the nearest neighbours are listed, so longer bonds may be left out.", "A shallow level's depth isn't the hybrid's own, since the model takes its mass and permittivity from the study in r²SCAN.", "The remaining notes are on the crystal's structure and ground state.", "The gap in r²SCAN+rVV10 is typically 20 to 30% too narrow, by our tests."], "structure": {"cell": {"a": 5.855}, "sites": [["Cd", "3c", 0, 0.5, 0.5], ["Be", "1a", 0, 0, 0], ["Se", "4e", 0.2238, 0.2238, 0.2238]], "relaxed_in": "r²SCAN+rVV10", "starting_structure": "a calculated one from the Alexandria database"}, "values": {"host_band_gap_eV": 2.12, "stable_charges": [1, 0], "transition_levels": [{"charges": "+1/0", "above_valence_band_eV": 2.1, "below_conduction_band_eV": 0.02, "kind": "shallow donor"}]}, "ground_state": {"method": "r²SCAN+rVV10", "program": "our DFT code", "energy_above_hull_meV_per_atom": 37, "magnetic_order": "none"}, "notes_on_the_results": {"notes": ["VASP then ran HSE06 on two of the defect's structures and on the perfect cell, with the atoms held. Those are the states that were stable in r²SCAN or might become so, and the hybrid hasn't tested any other charge. The valence-band top is the perfect cell's highest level, moved by r²SCAN's step from its k-point to the true top, and the gap of 2.1 eV is HSE06's by our DFT code.", "As the Fermi level rises through the gap, the defect's charge goes from +1 to 0. (+1/0) is shallow: no deeper state of its electron was found, and a hydrogen-like model with a calculated band mass of 0.15 free-electron masses binds it by roughly 0.022 eV. No negative state was found to be stable in the gap.", "Counting from the valence-band top, the study from r²SCAN+rVV10's energies, in the same gap, has (+1/0) shallow, about 0.022 eV from the conduction-band bottom by a hydrogen-like model.", "At a charge of +1, it has 4 Se at 2.69 Å, where Cd had 4 Se at 2.64 Å."]}, "run_times": {"this_property": ["Our DFT code, r²SCAN single point, 2 runs (8 atoms): 6 s (54 k-points) and 11 s (256 k-points) on 4 vCPUs (AMD EPYC).", "Our DFT code, r²SCAN single point with band energies, 2 runs (8 atoms, 54 k-points): 7 s (bands at 6 k-points) and 8 s (bands at 19 k-points) on 4 vCPUs (AMD EPYC).", "Our DFT code, HSE06 single point with band energies (8 atoms, 54 k-points, bands at 1 k-point): 24 s on 16 vCPUs (AMD EPYC).", "Our DFT code, r²SCAN single point with band energies (8 atoms, 5×5×5 k-mesh, bands at 4 k-points): 7 s on 4 vCPUs (AMD EPYC).", "Our DFT code, r²SCAN DFPT Γ-point phonons, permittivity and Born charges with their ground state (8 atoms, 5×5×5 k-mesh, further k-points of its own for the field's response): 39 s on 16 vCPUs (AMD EPYC).", "pydefect, finite-size charge corrections, 15 runs: 2 to 3 s each on 4 vCPUs (AMD EPYC), summing to 31 s.", "Its runs, timed or not, include those on the perfect crystal, and the semilocal search for the defect's structures."]}}